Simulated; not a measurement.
{"formula": "Sc2GeAs", "space_group": "R-3m", "property": "optical response and colour of a metal", "method": {"name": "r²SCAN", "program": "dft", "known_error": "In our tests on 21 metals, its reflectance near 633 nm missed the measured one by 4 percentage points in the median, but by 19 to 28 in copper, TiN and AuAl₂, and in an earlier test by 38 in VN."}, "notes": ["The spectrum is that of independent particles, without local fields or spin–orbit coupling. The free electrons' damping isn't calculated, but taken as 0.1 eV. The transitions between bands are smeared by 0.1 eV, and their lifetimes, which would smooth peaks and dips, are left out.", "A reflectance is a flat surface's at normal incidence, and the colour is that of its mirror reflection in daylight. They and ε are means over polarisations. The film is free-standing and has that mean ε, and the sunlight is AM1.5G. The sphere is far smaller than the wavelength, and a value for a range is a mean over photon energy. The dip is the lowest clear local minimum from 390 to 750 nm, and its place is only rough.", "The lowest plasmon is taken as the first energy at which ε₁ rises through zero with an ε₂ under 2, or under 5 if that zero is sharp. The strongest peak of energy loss can lie far higher. Over 8 eV ε₁ often grazes zero, so the plasmon can be many eV wide, and another zero could have counted. Its energy hasn't been tested against measurement."], "values": {"unscreened_plasma_energy_of_free_electrons_eV": 4.29, "least_unscreened_plasma_energy_over_polarisations_eV": 2.66, "polarisation_of_plasmon_and_onset": "across c", "lowest_plasmon_eV": 16.76, "interband_onset_eV": null, "reflectance_percent": {"450 nm": 41, "550 nm": 37, "633 nm": 42, "650 nm": 45}, "permittivity_at_633_nm": {"ε1": 0.61, "ε2": 11}, "dip_in_reflectance": {"wavelength_nm": 530, "reflectance_percent": 37}, "interband_ε2": {"0.5 eV": 21, "0.75 eV": 22, "1 eV": 16, "1.25 eV": 16, "1.5 eV": 22, "2 eV": 10, "3 eV": 13, "5 eV": 7.8}, "colour_CIELAB": {"L*": 68, "a*": 5, "b*": -3, "C*": 6}, "sunlight_absorbed_by_an_opaque_piece_percent": 50, "daylight_through_a_10_nm_film_percent": 40, "width_of_hyperbolic_range_eV": 0.0, "absorption_of_a_small_sphere_in_water_um2_per_um3": {"400 to 700 nm": 17, "700 to 1350 nm": 7.4}, "mean_interband_ε2_from_800_to_2500_nm": 20}, "structure": {"cell": {"a": 3.771, "c": 20.192}, "sites": [["Sc", "6c", 0, 0, 0.246], ["Ge", "3a", 0, 0, 0], ["As", "3b", 0, 0, 0.5]], "relaxed_in": "r²SCAN", "starting_structure": "a calculated one from the Alexandria database"}, "ground_state": {"method": "r²SCAN", "program": "dft", "energy_above_hull_meV_per_atom": 127, "magnetic_order": "none"}, "notes_on_the_results": {"notes": ["The free electrons' plasma energy is 4.29 eV (4.9 across c and 2.7 along c). The plasmon is given for light polarised across c, where the crystal conducts best. That polarisation's ε₁ first rises through zero at 1.97 eV, but with an ε₂ of 8.7 that is too damped to count as a plasmon. The lowest zero that is sharp, or has little loss, is the plasmon at 16.76 eV.", "Up to 8 eV, the mean ε₂ of the transitions between bands has local peaks of 27 at 0.6 eV, 22 at 1.5 eV, 13 at 2.9 eV and 6.4 at 6.8 eV. For light polarised across c, the ε₂ of the transitions between bands is already over 1 at 0.3 eV, the lowest energy that is looked at, so no onset is given. A clear window, in which it stays under 1 just above the plasmon, is looked for only where the plasmon lies under 5 eV.", "At 633 nm, by axis, ε is −0.15 + 8.8i across c and 2.1 + 14i along c. Depending on the polarisation, it reflects 40% across c and 46% along c, a contrast of 6 points.", "Between 0.5 and 5 eV, a small sphere of it in water absorbs with its most prominent peak at 1.96 eV, where its cross-section for each volume is 18 μm² per μm³ and ε is −0.13 + 8.7i for the polarisation that absorbs most. By 5 eV that cross-section has risen further, to 63. The sphere's plasmon needs ε₁ near −3.5 and a small ε₂.", "From 0.44 eV to 1.96 eV, ε₁ is negative for one polarisation and positive for another, and that is the widest of several such stretches. But to count as hyperbolic it has to be larger in size than ε₂ in both, and no such range is 0.05 eV wide. Within that stretch it comes nearest at 0.89 eV, where ε is −18 + 22i across c and 11 + 14i along c.", "The remaining notes are on the crystal's structure and ground state.", "Another structure of this formula, one from Alexandria in space group Cmcm, lies 115 meV per atom below the crystal."]}, "run_times": {"this_property": ["r²SCAN single point with independent-particle optics (4 atoms, 864 k-points, 61 bands, k·p interpolation between the k-points): 93 s on 4 vCPUs (Intel Xeon)."]}}